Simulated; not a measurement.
{"formula": "PdTeIBr", "space_group": "P-1", "property": "electric field gradients and quadrupole couplings", "method": {"name": "r²SCAN+rVV10", "program": "dft", "known_error": "In our tests on 74 crystals, 83 quadrupole couplings of various elements lay typically 10% from the measured ones, and within 25% four times in five, though small ones can be far off."}, "notes": ["The gradients are for atoms at rest. Vzz is the tensor's principal value of largest size. A coupling is the size of eQVzz/h, for the isotope's tabulated quadrupole moment Q (Stone, IAEA, INDC(NDS)-0833, 2021).", "Spin–orbit coupling is left out, which can move the gradients at and beside Te and I. In our tests it moved some heavy elements' by next to nothing, and Bi's in Bi₂Se₃ by over half."], "caution": "Some of these results are doubtful; see the notes after them.", "values": {"sites": {"Pd": {"Vzz_1e21_V_per_m2": null}, "Te": {"Vzz_1e21_V_per_m2": 51.9, "asymmetry": 0.35}, "I": {"Vzz_1e21_V_per_m2": -24.7, "asymmetry": 0.48, "isotope": "127I", "quadrupole_coupling_size_MHz": 411, "highest_NQR_line_MHz": 118}, "Br": {"Vzz_1e21_V_per_m2": 46.2, "asymmetry": 0.19, "Vzz_axis": "towards a neighbouring Te", "isotope": "79Br", "quadrupole_coupling_size_MHz": 345, "highest_NQR_line_MHz": 173}}}, "structure": {"cell": {"a": 4.112, "b": 6.991, "c": 8.647, "alpha": 69.56, "beta": 84.43, "gamma": 86.17}, "sites": [["Pd", "2i", 0.2455, 0.2534, 0.488], ["Te", "2i", 0.3084, 0.989, 0.3373], ["I", "2i", 0.1848, 0.4699, 0.7005], ["Br", "2i", 0.3012, 0.8062, 0.9242]], "relaxed_in": "r²SCAN+rVV10", "starting_structure": "a calculated one, made by putting other elements into a structure from the Materials Project or the Crystallography Open Database and relaxing it with the learned potential PET-OMat"}, "ground_state": {"method": "r²SCAN+rVV10", "program": "dft", "energy_above_hull_meV_per_atom": 7, "magnetic_order": "none"}, "notes_on_the_results": {"notes": ["In 10²¹ V/m², Vzz comes out as +1.78 (asymmetry 0.92) at Pd. That isn't given as a value, since it's what is left of large parts that cancel, on which our codes have disagreed.", "By Löwdin's projections, Br's p orbital along the axis of Vzz holds 1.48 electrons, and the two across it 1.92 each on average. These counts move charge from anions to cations, so they compare only between sites with like neighbours, and to about 0.03 electron. In our tests such counts followed large changes of a gradient, but not always those of about 10%.", "Where the asymmetry is near 1, Vzz's sign and axis say little.", "The remaining notes are on the crystal's structure and ground state.", "In r²SCAN+rVV10, a gap as narrow as this crystal's is often half the real one, or less."]}, "run_times": {"this_property": ["r²SCAN+rVV10 single point with electric field gradients (8 atoms, 180 k-points): 12 s on 16 vCPUs (Intel Xeon).", "r²SCAN+rVV10 single point (8 atoms, 180 k-points): 9 s on 16 vCPUs (AMD EPYC).", "Together these used 5.6 vCPU-minutes."]}}